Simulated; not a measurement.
{"formula": "MnAlGeO5", "space_group": "Pnnm", "property": "magnetic ground state among collinear orders", "method": {"name": "r²SCAN+U (U = 1.7 eV on Mn)", "program": "dft", "known_error": "On oxides and halides with a U in our tests, it told rightly whether a magnet has a net moment or is an antiferromagnet in 158 of 184, missed measured ordered moments by 0.3 μB on average, and gave an order to 10 of 11 that really have none. Its competing phases and elements may have used one too. Put on one zero, their energies agreed within 0.13 meV per atom in nine of ten, but about one magnetic run in fifty ended in another state."}, "notes": ["The moments are spins alone, and a site's is that within a sphere whose radius is about 0.4 of its atom's shortest bond.", "A label such as O4 counts that element's sites, in the structure's order.", "In our tests on oxides, the gap in r²SCAN with a U missed measured ones by 0.5 eV on average, and was about as often too wide as too narrow."], "caution": "Some of these results are doubtful; see the notes after them.", "values": {"magnetic_order": "antiferromagnetic", "kind_of_order_is_decided_in_this_method": true, "net_moment_μB_per_formula_unit": 0.0, "site_moments_μB": {"Mn": [3.3, -3.3], "O4": [0.03, -0.03]}, "list_of_orders": [{"order": "the ground state's order (spins opposed in all of the Mn–Mn pairs at 2.82 Å, all at 2.94 Å and all at 5.82 Å)", "energy_meV_per_magnetic_atom": -45}, {"order": "spins opposed in all of the Mn–Mn pairs at 2.82 Å, all at 2.94 Å and half at 5.82 Å", "energy_meV_per_magnetic_atom": -41}, {"order": "spins opposed in all of the Mn–Mn pairs at 2.82 Å, all at 2.94 Å and none at 5.82 Å", "energy_meV_per_magnetic_atom": -37}, {"order": "spins opposed in all of the Mn–Mn pairs at 2.82 Å, none at 2.94 Å and half at 5.82 Å", "energy_meV_per_magnetic_atom": -29}, {"order": "parallel spins", "energy_meV_per_magnetic_atom": 0}]}, "structure": {"cell": {"a": 8.201, "b": 8.265, "c": 5.746}, "sites": [["Mn", "4e", 0, 0, 0.2439], ["Al", "4g", 0.1207, 0.364, 0], ["Ge", "4g", 0.2501, 0.7478, 0], ["O", "4g", 0.0654, 0.1408, 0], ["O", "4g", 0.0998, 0.5968, 0], ["O", "4g", 0.4345, 0.6371, 0], ["O", "8h", 0.2484, 0.8656, 0.2498]], "relaxed_in": "r²SCAN+U (U = 1.7 eV on Mn)", "starting_structure": "a guess, made by putting other elements into another crystal's structure, and relaxing or resizing it with learned potentials"}, "ground_state": {"method": "r²SCAN+U", "program": "dft", "energy_above_hull_meV_per_atom": 0}, "notes_on_the_results": {"notes": ["By their coarse meshes of k-points, the list's energies can be several meV off.", "Spins are opposed in all of the Mn–Mn pairs at 2.80 Å and in all at 2.94 Å. The spins form alternating (101) layers, 2.4 Å apart.", "This is the lowest state found from nine collinear starts. The list's distances and energies, per Mn, are from rougher runs with fewer k-points, on the structure relaxed from parallel spins. With the two compared states relaxed and with the full k-points, this state lies 46 meV per Mn below parallel spins. The list leaves out further states, from −19.2 up.", "The electrons with a U may settle in several states, and this is the lowest that a search found in this cell."]}}